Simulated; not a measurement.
{"formula": "GeTe", "space_group": "R3m", "property": "point defect", "of": {"defect": "C on Te's site"}, "method": {"name": "r²SCAN+rVV10 supercell at one k-point, searched from several starting structures in PBEsol, corrected for its size, and set against HSE06's band edges, with the energies of the states that are stable or nearly so from a larger supercell of 100 atoms", "program": "VASP 6.6.1, with our DFT code for the band edges and the permittivity, and pydefect 0.10.1 for the correction", "known_error": "This sort of defect wasn't checked systematically, but donors' levels deeper than 0.1 eV were 0.4 eV from measured ones on average, and anion vacancies' 0.6 eV; formation energies were 0.5 eV off for Schottky and Frenkel pairs, nearly all in halides, and a like calculation of neutral oxygen vacancies was 0.8 eV off; those tests had no larger supercell. This method failed a later check on impurities in Ge, which was that check's only host with a gap under 1 eV. It missed 7 of 21 measured levels, and we allowed at most a fifth. With each missed one put at a band edge, it was off by 24% of the gap on average, and a guess of mid-gap by 23%. That leaves out 9 more, which it hadn't settled or hadn't been run for."}, "notes": ["Charges from 0 to −2 were calculated, in a supercell of 50 atoms whose images lie 10.8 Å apart. There, at one mean-value k-point, away from Γ, VASP relaxed 15 defect structures with PBEsol, and then, with r²SCAN+rVV10, the best at each charge that the defect held. A relaxation stops, often at its first step in the second functional, once it is predicted to gain under 4 meV more in the first or 8 meV in the second, and that gain is counted. One that runs out of steps may have up to 50 meV left. The size correction (after Kumagai and Oba) uses a static permittivity of 39 to 104 by axis.", "Only the nearest neighbours are listed, so longer bonds may be left out.", "The remaining notes are on the crystal's structure and ground state.", "A real form can lie above another if it is made at high pressure or temperature. DFT can also misrank two forms, as r²SCAN puts rutile above anatase, and hcp Co above bcc.", "Without spin–orbit coupling, a narrow gap in r²SCAN+rVV10 of a compound of Sb, Te, Hg or Tl can be too wide as well as too narrow."], "caution": "The crystal's structure or ground state is in some doubt; see the notes after the results.", "values": {"host_band_gap_eV": 0.73, "stable_charges": [0, -1, -2], "further_charges_may_be_stable": true, "transition_levels": [{"charges": "0/-1", "above_valence_band_eV": 0.0, "below_conduction_band_eV": 0.72, "kind": "shallow acceptor"}, {"charges": "-1/-2", "above_valence_band_eV": 0.0, "below_conduction_band_eV": 0.72, "kind": "shallow acceptor"}], "formation_energy_with_fermi_level_at_valence_band_top_eV": {"0": 3.65, "-1": 3.65, "-2": 3.66}, "formation_energy_with_fermi_level_in_mid_gap_eV": 2.93, "growth_for_these_energies": {"favours_the_defect": "most", "chemical_potentials_from_elements_at_0_K_eV": {"C": 0.0, "Te": -0.09}, "in_equilibrium_with": ["elemental C", "elemental Ge"]}}, "structure": {"cell": {"a": 4.172, "c": 10.81}, "sites": [["Ge", "3a", 0, 0, 0], ["Te", "3a", 0, 0, 0.4677]], "relaxed_in": "r²SCAN+rVV10", "starting_structure": "a calculated one from the Materials Project"}, "ground_state": {"method": "r²SCAN+rVV10", "program": "our DFT code", "energy_above_hull_meV_per_atom": 24, "magnetic_order": "none"}, "notes_on_the_results": {"notes": ["Aligned by the mean electrostatic potential, HSE06's valence-band top lies 0.09 eV below r²SCAN+rVV10's, and its conduction-band bottom 0.12 eV above r²SCAN+rVV10's, whose gap is 0.52 eV with the supercell's settings. These values leave out spin–orbit coupling, which narrows the ground state's gap by 0.08 eV. Unless it is said below, a deep level stays put while those edges move, so its depth changes by that edge's shift.", "With r²SCAN+rVV10, VASP also relaxed the states that are stable or nearly so in a larger supercell, of 100 atoms whose images lie 14.0 Å apart, and corrected them likewise. That changed their energies by −0.16 eV at −1 and −0.22 eV at −2. The results include those changes, while the structures and any other state's energy are the first cell's. Counting from the valence-band top, the first cell alone gave (0/−1) shallow, under 0.01 eV from the valence-band top by a hydrogen-like model; (−1/−2) shallow, under 0.01 eV from the valence-band top by a hydrogen-like model. A still larger cell might move the formation energy by up to as much again, either way.", "The level (0/−1) is shallow: no deeper state of its hole was found by a search that began in PBEsol, and a hydrogen-like model with a calculated band mass of 0.18 free-electron masses binds it by under 0.01 eV. The level (−1/−2) is shallow: no deeper state of its hole was found by a search that began in PBEsol, and a hydrogen-like model with a calculated band mass of 0.18 free-electron masses binds it by under 0.01 eV.", "At a charge of −2, it has 3 Ge at 1.95 to 1.98 Å, where Te had 6 Ge at 2.81 to 3.23 Å (of which 3 Ge are now 3.53 to 3.66 Å away), and lies 0.6 Å off the site.", "At a charge of 0 it or the atoms near it can rearrange, but the best such structure that was found misses being stable by 0.68 eV where it comes nearest: it has 4 Ge at 2.04 to 2.11 Å, where Te had 6 Ge at 2.81 to 3.23 Å (of which 2 Ge are now 3.59 to 4.18 Å away), and lies 1.1 Å off the site, and 2 Ge atoms have moved 1.0 to 1.2 Å towards the defect's site.", "No run was made at a positive charge, since the search stops where PBEsol shows no level of the defect's own for more holes, so such a state isn't ruled out.", "The functionals r²SCAN+rVV10, HSE06 and DD-RSH-CAM agree that this defect can turn negative (an acceptor level), and that it is stable at a charge of 0, −1 and −2. A level counts here however deep it is, and needn't dope the crystal. Further charges may be stable in each. Of the levels that can be compared, (0/−1) differs most: r²SCAN+rVV10, HSE06 and DD-RSH-CAM make it shallow by the same hydrogen-like model, and differ by under 1% of the gap. These results aren't independent: each hybrid starts from r²SCAN+rVV10's structures and spins and tries no other charge, and r²SCAN+rVV10 takes HSE06's band edges.", "The remaining notes are on the crystal's structure and ground state.", "The crystal lies 24 meV per atom above another structure of this formula, one from Alexandria in space group R-3m, whose strongest bonds, judged by their lengths, form layers."]}, "run_times": {"this_property": ["Our DFT code, r²SCAN single point, 2 runs (2 atoms): 4 s (9×9×9 k-mesh) and 7 s (196 k-points) on 4 vCPUs (Intel Xeon).", "Our DFT code, r²SCAN single point with band energies, 4 runs (2 atoms): from 4 s (432 k-points, bands at 45 k-points) to 12 s (432 k-points, bands at 249 k-points) on 4 vCPUs, summing to 24 s.", "Our DFT code, HSE06 single point with band energies (2 atoms, 7×7×7 k-mesh, bands at 8 k-points): 24 s on 16 vCPUs (AMD EPYC).", "Our DFT code, r²SCAN DFPT Γ-point phonons, permittivity and Born charges with their ground state (2 atoms, 9×9×9 k-mesh, 18×18×18 k-mesh for the density and further k-points of its own for the field's response): 2.0 min on 4 vCPUs (AMD EPYC).", "pydefect, finite-size charge corrections, 10 runs: 2 to 3 s each on 4 vCPUs, summing to 21 s.", "Its runs, timed or not, include those on the perfect crystal, and any on an element, but not those behind its hull of competing phases."]}}